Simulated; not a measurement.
{"formula": "V6Zn", "space_group": "R-3", "property": "magnetic moments under pressure", "method": {"name": "r²SCAN, from cells of slightly less and more volume with the shape and atoms relaxed, at 0 K", "program": "dft", "known_error": "In our tests of r²SCAN on three strongly magnetic metals, the net moment's fall with pressure was within 12% of the measured one in two of them, but three times too small in YFe₂, and in 29 crystals whose d ln m/d ln V was 1 or more, another meta-GGA found no magnetic order in half, and typically differed by a factor of two in the rest."}, "caution": "The crystal's structure or ground state is in some doubt; see the notes after the results.", "values": {"log_moment_slope_with_log_volume": 8.12, "hydrostatic_bulk_modulus_GPa": 140}, "structure": {"cell": {"a": 11.458, "c": 2.492}, "sites": [["V", "18f", 0.0493, 0.2431, 0.6479], ["Zn", "3a", 0, 0, 0]], "relaxed_in": "r²SCAN", "starting_structure": "a guess, made by putting other elements into another crystal's structure, and relaxing or resizing it with learned potentials"}, "ground_state": {"method": "r²SCAN", "program": "dft", "energy_above_hull_meV_per_atom": 6, "magnetic_order": "antiferromagnetic"}, "notes_on_the_results": {"notes": ["With 2% less and more volume (steps of 0.02 in ln V), and the shape and atoms relaxed, in the same magnetic order, the pressure changes by +2.89 and −2.70 GPa, which is a bulk modulus of 140 GPa. Each 1% of volume changes a by 0.34% and c by 0.32%.", "The integral of the spin density's size, which is 0.65 μB per atom, changes by −17.45% when squeezed and by +15.05% when stretched, so d ln m/d ln V is 8.12.", "The remaining notes are on the crystal's structure and ground state.", "DFT often gives a metal weak moments that the real one lacks, so this one's may not be real."]}, "run_times": {"this_property": ["r²SCAN relaxation in a fixed cell, 7 runs (14 atoms, 490 k-points, spin-polarised): from 22 s (2 steps) to 43 s (4 steps) on 16 vCPUs (AMD EPYC), summing to 3.8 min."]}}